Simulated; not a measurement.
{"formula": "La2Ir3PtP4", "space_group": "P-4m2", "property": "electric field gradients and quadrupole couplings", "method": {"name": "r²SCAN", "program": "dft", "known_error": "In our tests on 74 crystals, none a known magnet or with a U, 83 quadrupole couplings lay typically 10% from the measured ones, but small ones can be far off, and in four salts with nearly degenerate d orbitals Fe's Mössbauer splittings were mostly 1.6 to 3 times too large."}, "notes": ["Spin–orbit coupling is left out, which can move the gradients at and beside Ir and Pt. In our tests it moved some heavy elements' by next to nothing, and Bi's in Bi₂Se₃ by over half.", "The gradients are those of the magnetic state, whose order, uneven filling of the orbitals or slight distortion can give a site a gradient or an asymmetry that the structure's symmetry forbids. An NQR line leaves out the hyperfine field of that order, which would split it.", "The remaining notes are on the crystal's structure and ground state.", "The magnetic orders were compared without spin–orbit coupling, which is strong on Ir, and can change which is lowest."], "caution": "Some of these results are doubtful; see the notes after them.", "structure": {"cell": {"a": 4.244, "c": 9.602}, "sites": [["La", "2g", 0, 0.5, 0.2572], ["Ir", "1a", 0, 0, 0], ["Ir", "2g", 0, 0.5, 0.609], ["Pt", "1b", 0.5, 0.5, 0], ["P", "1c", 0.5, 0.5, 0.5], ["P", "1d", 0, 0, 0.5], ["P", "2g", 0, 0.5, 0.8588]], "relaxed_in": "r²SCAN", "starting_structure": "a calculated one from the Alexandria database"}, "values": {"sites": null}, "ground_state": {"method": "r²SCAN", "program": "dft", "energy_above_hull_meV_per_atom": 67, "magnetic_order": "antiferromagnetic"}, "notes_on_the_results": {"notes": ["The gradients are for atoms at rest. Vzz is the tensor's principal value of largest size, in 10²¹ V/m², and η its asymmetry. C_Q is the size of eQVzz/h, for ¹⁹¹Ir, which has spin 3/2 and Q = +816 mb (Stone, IAEA, INDC(NDS)-0833, 2021). A site's number counts its element's sites in the structure's order. None is given as a value, since a gradient at Ir didn't settle.", "At Ir1, Vzz = −19.7 along c and η = 0, so ¹⁹¹Ir has C_Q = 389 MHz and its NQR line at 195 MHz.", "The gradient at Ir2 didn't settle, since its Vzz of about −2.50 changes by 0.82 on a coarser mesh of k-points.", "By Löwdin's projections, Ir1's d orbitals hold 8.06 electrons, and dxy + dx²−y² − (dxz + dyz)/2 − dz² is −0.14, with z along the axis of Vzz. These counts move charge from anions to cations, so they compare only between sites with like neighbours, and to about 0.03 electron. A positive imbalance makes Vzz more positive, but uneven p orbitals, which aren't counted, often outweigh it.", "Vzz at other sites: La −1.76, Pt −5.55, P1 −2.15, P2 −2.28, P3 −0.83. Vzz at Pt is unsure, since it's what is left of large parts that cancel, on which our codes have disagreed.", "At another element's site that isn't called unsure, a coarser mesh of k-points may change the gradient by up to a quarter, or by 0.04 × 10²¹ V/m² where it is small.", "The remaining notes are on the crystal's structure and ground state.", "DFT often gives a metal weak moments that the real one lacks, so this one's may not be real."]}, "run_times": {"this_property": ["r²SCAN single point with electric field gradients, 2 runs (20 atoms, spin-polarised, 800 eV cutoff): 2.4 min (256 k-points) and 5.1 min (576 k-points) on 16 vCPUs (AMD EPYC).", "r²SCAN single point (20 atoms, 256 k-points, spin-polarised): 84 s on 16 vCPUs (AMD EPYC).", "Together these used 2.4 vCPU-hours."]}}